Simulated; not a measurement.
{"formula": "NiMnSc2O6", "space_group": "P2_1/c", "property": "surface energy and band edges", "of": {"face": "(0 1 0)", "termination": "O, with O at 0.11 Å and Sc at 0.68 Å beneath it as cut"}, "method": {"name": "r²SCAN+U (U = 2.4 eV on Ni and 1.7 eV on Mn) on a slab, with HSE06 for the band edges that are marked so", "program": "dft", "known_error": "Magnets with a gap are untested, and on ten faces of other crystals ionisation energies were on average 0.8 eV too low in r²SCAN and 0.4 eV off in HSE06, and up to 1.7 and 1.1 too low. No slab in those tests had a U."}, "notes": ["The slab was started in the crystal's magnetic order, and no other was tried at the face.", "The band edges are the crystal's own, and leave out the face's states in the gap.", "The moments are sizes, for each element's outermost atoms, however deep those lie. Each is within a sphere whose radius is about 0.4 of its atom's shortest bond, so a change in that bond at the face changes the value by that alone.", "The cut breaks 16.3 Sc–O (2.13 to 2.35 Å), 5.4 Mn–O (1.91 Å) and 5.4 Ni–O (2.01 Å) bonds per nm², for the two new faces together.", "With a U, the d or f electrons at a face may have several states, and no other was sought.", "The slab is bare and stoichiometric. A learned potential (PET-OMat) chose its cut and starting positions, from which r²SCAN+U relaxed it, with its middle held. A reconstruction may have been missed.", "The remaining notes are on the crystal's structure and ground state.", "In our tests on oxides, the gap in r²SCAN with a U missed measured ones by 0.5 eV on average, and was about as often too wide as too narrow.", "r²SCAN+U can choose the wrong magnetic order, or give one to a crystal that really has none."], "structure": {"cell": {"a": 4.997, "b": 5.346, "c": 8.85, "beta": 123.5}, "sites": [["Ni", "2a", 0, 0, 0], ["Mn", "2d", 0.5, 0, 0.5], ["Sc", "4e", 0.2184, 0.0749, 0.7458], ["O", "4e", 0.1305, 0.1824, 0.4359], ["O", "4e", 0.2486, 0.7024, 0.4241], ["O", "4e", 0.3997, 0.0597, 0.2608]], "relaxed_in": "r²SCAN+U (U = 2.4 eV on Ni and 1.7 eV on Mn)", "starting_structure": "a calculated one from the Materials Project", "slab": {"atoms": 60, "thickness_A": 16.0, "surface_cell": {"a": 5.0, "b": 7.38, "gamma": 90.9}}}, "values": {"surface_energy_J_per_m2": 1.74, "ionisation_energy_eV": 6.3, "electron_affinity_eV": 4.16, "ionisation_energy_hse06_eV": 6.85, "electron_affinity_hse06_eV": 3.72, "gap_at_face_eV": 1.44, "empty_surface_states_below_conduction_bottom_eV": 0.7, "tensile_surface_stress_averaged_over_directions_N_per_m": 1.0, "outer_atoms_move_out_from_slab_middle_A": {"O": -0.2}, "moment_within_spheres_of_topmost_atoms_μB": {"Mn": 2.57, "Ni": 1.62}, "their_moment_within_spheres_in_the_crystal_μB": {"Mn": 2.65, "Ni": 1.65}}, "ground_state": {"method": "r²SCAN+U", "program": "dft", "energy_above_hull_meV_per_atom": 22, "magnetic_order": "ferromagnetic"}, "notes_on_the_results": {"notes": ["Relaxing forms new Sc–O bonds of 2.08 Å in place of severed ones."]}, "run_times": {"this_property": ["The learned potential PET-OMat, first guess at the structure, which DFT may not use (20 atoms): 14 s on 4 vCPUs (AMD EPYC).", "The learned potential PET-OMat, screening and relaxations of candidate slabs, 4 runs: from 3.1 min (at most 96 atoms, 1 face) to 12 min (at most 200 atoms, 2 faces) on 16 vCPUs (AMD EPYC), summing to 25 min.", "r²SCAN+U relaxation in a fixed cell (80 atoms, 6 k-points, spin-polarised, cell with vacuum, 6 steps): 1.9 min on 16 vCPUs (AMD EPYC).", "r²SCAN+U single point, 3 runs (spin-polarised): from 19 s (20 atoms, 75 k-points) to 2.1 min (80 atoms, 6 k-points, cell with vacuum) on 4 vCPUs (Intel Xeon 6975P-C), summing to 2.7 min.", "r²SCAN+U relaxation in a fixed cell, 5 runs (spin-polarised, cell with vacuum): from 54 s (40 atoms, 12 k-points, 7 steps) to 3.0 min (120 atoms, 6 k-points, 6 steps) on 16 vCPUs (AMD EPYC), summing to 7.2 min.", "r²SCAN+U single point, 15 runs (spin-polarised): from 12 s (20 atoms, 80 k-points) to 13 min (60 atoms, 121 k-points, cell with vacuum) on 16 vCPUs (AMD EPYC), summing to 33 min.", "r²SCAN+U single point (120 atoms, 66 k-points, spin-polarised, cell with vacuum): 23 min on 32 vCPUs (AMD EPYC).", "r²SCAN+U single point with band energies, 3 runs (spin-polarised, cell with vacuum): from 2.4 min (60 atoms, 15 k-points, bands at 29 k-points) to 4.8 min (120 atoms, 6 k-points, bands at 17 k-points) on 16 vCPUs (AMD EPYC), summing to 9.6 min.", "r²SCAN+U single point with band energies (20 atoms, 36 k-points, bands at 1 k-point, spin-polarised): 19 s on 4 vCPUs (AMD EPYC).", "HSE06 single point with band energies (20 atoms, 36 k-points, bands at 8 k-points, spin-polarised): 55 s on 16 vCPUs (AMD EPYC).", "HSE06 single point, 3 runs (spin-polarised, cell with vacuum): from 2.6 min (40 atoms, 6 k-points) to 5.8 min (80 atoms, 4 k-points) on 16 vCPUs (AMD EPYC), summing to 11 min.", "Together these used 36 vCPU-hours.", "These runs were for 5 cuts of its faces together."]}}